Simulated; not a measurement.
{"material": "amorphous Si₅₉N₄₁ at 2.619 g/cm³", "family": "covalent amorphous films", "design": {"base": "Si", "second": "N", "second_percent": 41, "third": null, "third_percent": 0, "fourth": null, "fourth_percent": 0, "packing": 95}, "nominal_atomic_percent": {"N": 41.0, "Si": 59.0}, "method": "One cell of this glass, which learned potentials quenched from the melt and DFT then relaxed. One cell's values scatter about the glass's. Springs hindered gas molecules from forming while it was hot, and where there is Si they also hinder any O from bonding to C or H. The density is an input. So fast a quench leaves far more dangling bonds than a real film has, and the composition may really crystallise or unmix. VASP then calculated the cells in r²SCAN+rVV10 at one k-point, without spin. A cell counts as relaxed if no force is over 0.15 eV/Å. A learned potential proposes how the ions follow a strain or a field, and directions in which it slides are pinned. That can leave one cell's modulus a fifth too high. The moduli are Voigt's averages, an upper bound. Neighbours are counted within 0.4 Å of the sum of their covalent radii but not across four-membered rings, and their means are over the atoms other than hydrogen. The mean bond length averages each kind of bond's median, and leaves out bonds to hydrogen. The formation energy is from the elements' crystals and molecules, whose runs had their own cutoff and k-meshes, with no correction. The electrons' responses are plain r²SCAN's. The spectrum is of independent electrons on a finer mesh, with the empty bands raised by HSE06's shift. The index is at 633 nm, from ε∞ in a finite field, with that spectrum's dispersion. A defect's absorption can pull a cell's index below √ε∞.", "check_against_measurements": {"summary": "Against measurements on deposited films, at their measured densities, this method's mean error, and its root-mean-square error in a change, were: Young's modulus 15% high and 31% (9 cases, and 4 with no value); index 31% high and 76% (10 cases, and 7 with no value); dielectric constant κ 4% low and 23% (13 cases, and 1 with no value). Over amorphous materials of all sorts, they were 1% high and 2% for 50 bond lengths, and 1% high and 13% for 53 coordination numbers. The index did no better than predicting no change. No formation energy or thermal conductivity was compared.", "properties": {"Young's modulus": {"bar": "missed, with an error in a change of 31%, against a bar of 22% and 143% for predicting no change", "least_change_taken_as_resolved": "37%"}, "dielectric constant κ": {"bar": "missed, with an error in a change of 23%, against a bar of 15% and 40% for predicting no change", "least_change_taken_as_resolved": "27%"}, "mean bond length": {"bar": "missed, with an error in a change of 2.7% among films, against a bar of 2% and 22% for predicting no change", "least_change_taken_as_resolved": "4%"}, "mean coordination number": {"bar": "missed, with an error in a change of 13% (15% among films), against a bar of 10% and 69% for predicting no change", "least_change_taken_as_resolved": "17%"}}, "failed": {"refractive index": "an error in a change of 76%, against a bar of 3.5% and 18% for predicting no change"}}, "atoms_in_the_cell": {"N": 40, "Si": 58}, "density_g_per_cm3": 2.619, "youngs_modulus_gpa": 177.038, "mean_coordination": 3.551, "mean_bond_length_angstrom": 1.951, "formation_energy_ev_per_atom": -0.615, "pressure_gpa": -2.646, "static_dielectric_constant": 11.819, "refractive_index": 2.829, "bulk_modulus_gpa": 110.79, "shear_modulus_gpa": 71.752, "electronic_dielectric_constant": 8.053, "hse06_gap_between_levels_at_gamma_ev": 0.836, "failures": [], "structure_from_the_learned_potential": {"cubic_cell_side_angstrom": 11.155, "positions_angstrom": {"N": [[2.713, 10.683, 0.399], [4.773, 4.15, 10.083], [6.275, 2.384, 0.417], [2.674, 8.076, 10.813], [7.496, 9.24, 0.631], [3.753, 6.336, 8.769], [8.103, 0.852, 10.055], [8.564, 0.994, 7.55], [7.062, 5.704, 7.096], [3.927, 6.613, 3.022], [5.898, 1.768, 8.711], [2.372, 3.988, 0.318], [9.793, 9.599, 2.1], [4.538, 6.305, 0.372], [4.674, 4.297, 7.091], [4.682, 4.137, 2.019], [10.36, 2.467, 5.627], [2.896, 4.497, 4.358], [1.872, 7.148, 4.8], [7.982, 3.516, 8.806], [9.765, 5.242, 4.362], [0.94, 4.479, 6.084], [11.047, 5.007, 1.859], [5.709, 4.893, 4.634], [9.622, 4.77, 7.043], [4.728, 8.808, 1.375], [6.601, 6.937, 2.44], [5.397, 8.494, 9.902], [6.593, 2.546, 3.309], [5.615, 11.039, 0.064], [9.345, 2.849, 2.735], [4.251, 1.336, 2.004], [7.451, 9.444, 3.594], [7.678, 3.136, 5.948], [2.546, 3.544, 8.651], [8.37, 0.766, 4.62], [1.012, 1.624, 10.345], [3.762, 1.744, 10.419], [2.291, 8.892, 2.541], [7.855, 0.527, 1.829]], "Si": [[4.05, 4.675, 0.462], [0.989, 7.61, 10.695], [10.636, 2.467, 10.91], [7.776, 6.86, 8.218], [4.91, 0.772, 7.593], [0.812, 1.684, 5.929], [1.194, 3.369, 7.56], [0.798, 3.835, 1.033], [5.826, 9.366, 0.18], [4.117, 7.303, 10.162], [2.59, 6.839, 7.525], [11.027, 10.832, 1.941], [0.545, 6.644, 1.687], [9.523, 4.633, 2.733], [8.006, 4.282, 7.228], [4.067, 0.57, 0.438], [0.541, 6.717, 8.606], [8.076, 6.35, 1.664], [9.259, 7.015, 4.505], [5.147, 8.051, 5.616], [10.012, 8.974, 5.763], [6.187, 9.972, 6.736], [5.012, 7.152, 1.807], [2.953, 1.207, 3.115], [8.81, 1.771, 5.974], [2.375, 2.706, 10.186], [8.075, 1.676, 3.121], [1.672, 10.378, 3.284], [8.539, 8.669, 10.468], [6.721, 8.793, 8.745], [9.94, 8.101, 7.922], [5.478, 2.614, 1.979], [1.064, 11.131, 11.013], [5.263, 2.529, 10.12], [2.295, 7.252, 3.134], [7.067, 0.839, 0.3], [3.05, 9.102, 1.0], [6.294, 3.255, 4.866], [5.534, 5.646, 6.248], [6.96, 7.77, 3.957], [7.603, 1.866, 8.727], [10.67, 9.52, 9.802], [4.331, 5.008, 3.519], [9.88, 7.84, 2.398], [2.146, 5.579, 5.552], [9.182, 4.097, 10.011], [10.438, 4.257, 5.637], [2.651, 2.75, 4.788], [8.005, 10.252, 5.064], [1.006, 10.242, 5.533], [3.957, 4.608, 8.622], [8.308, 6.257, 10.487], [10.684, 4.662, 8.431], [2.704, 8.422, 5.821], [8.953, 10.977, 8.901], [8.113, 9.981, 2.075], [4.499, 2.677, 6.241], [10.726, 1.977, 2.042]]}}, "structure_relaxed_by_dft": {"cubic_cell_side_angstrom": 11.155, "positions_angstrom": {"N": [[2.695, 10.697, 0.386], [4.79, 4.168, 10.078], [6.277, 2.39, 0.431], [2.682, 8.075, 10.811], [7.501, 9.222, 0.592], [3.754, 6.335, 8.772], [8.085, 0.87, 10.017], [8.543, 1.025, 7.524], [7.066, 5.701, 7.095], [3.93, 6.624, 3.005], [5.85, 1.771, 8.717], [2.411, 4.028, 0.322], [9.779, 9.567, 2.081], [4.575, 6.321, 0.362], [4.668, 4.286, 7.071], [4.696, 4.146, 2.021], [10.369, 2.465, 5.634], [2.905, 4.518, 4.359], [1.903, 7.146, 4.809], [7.971, 3.507, 8.786], [9.768, 5.235, 4.378], [0.967, 4.454, 6.095], [11.103, 4.978, 1.935], [5.725, 4.909, 4.62], [9.642, 4.782, 7.059], [4.733, 8.819, 1.356], [6.61, 6.941, 2.44], [5.39, 8.511, 9.873], [6.591, 2.523, 3.306], [5.615, 11.046, 0.069], [9.372, 2.823, 2.751], [4.203, 1.356, 1.994], [7.45, 9.431, 3.577], [7.693, 3.155, 5.917], [2.551, 3.565, 8.659], [8.374, 0.749, 4.615], [1.013, 1.662, 10.359], [3.766, 1.781, 10.447], [2.317, 8.9, 2.543], [7.866, 0.513, 1.811]], "Si": [[4.08, 4.695, 0.458], [0.981, 7.596, 10.752], [10.674, 2.546, 10.931], [7.75, 6.848, 8.238], [4.694, 0.704, 7.718], [0.829, 1.688, 5.931], [1.208, 3.344, 7.57], [0.852, 3.848, 1.042], [5.827, 9.374, 0.157], [4.121, 7.315, 10.158], [2.559, 6.842, 7.577], [11.022, 10.783, 1.924], [0.546, 6.63, 1.729], [9.544, 4.608, 2.744], [8.022, 4.279, 7.212], [4.06, 0.576, 0.423], [0.536, 6.673, 8.682], [8.087, 6.347, 1.675], [9.255, 6.999, 4.513], [5.145, 8.057, 5.652], [10.001, 8.944, 5.796], [6.158, 10.03, 6.702], [5.027, 7.168, 1.798], [2.83, 1.292, 3.022], [8.804, 1.779, 5.951], [2.39, 2.735, 10.193], [8.08, 1.653, 3.117], [1.638, 10.359, 3.279], [8.56, 8.695, 10.398], [6.676, 8.788, 8.673], [9.945, 8.069, 7.977], [5.476, 2.612, 1.981], [1.036, 11.135, 10.976], [5.271, 2.545, 10.127], [2.3, 7.256, 3.135], [7.074, 0.848, 0.28], [3.051, 9.115, 0.985], [6.276, 3.244, 4.865], [5.536, 5.634, 6.245], [6.956, 7.766, 3.974], [7.535, 1.867, 8.688], [10.701, 9.493, 9.848], [4.35, 5.026, 3.514], [9.858, 7.82, 2.386], [2.163, 5.58, 5.573], [9.142, 4.097, 9.986], [10.452, 4.251, 5.652], [2.678, 2.783, 4.788], [8.001, 10.225, 5.066], [1.0, 10.204, 5.536], [3.975, 4.603, 8.612], [8.278, 6.257, 10.497], [10.7, 4.626, 8.448], [2.713, 8.4, 5.854], [9.026, 11.068, 8.862], [8.099, 9.962, 2.052], [4.536, 2.615, 6.248], [10.726, 1.925, 2.021]]}}, "run_times": ["melt and quenches on learned NEPs in LAMMPS, and an anneal on PET-MAD-S 1.6, 6 runs (98 to 102 atoms): 3,146 to 6,261 s each on 4 vCPUs (AMD EPYC).", "r²SCAN+rVV10 relaxation in VASP, 6 runs (98 to 102 atoms): 332 to 848 s each on 16 vCPUs (AMD EPYC, Intel Xeon).", "r²SCAN response to a field in VASP, 4 runs (98 to 102 atoms): 630 to 1,485 s each on 16 vCPUs (AMD EPYC, Intel Xeon).", "r²SCAN response to a field in VASP (again, by damped steps, as the Born charges had missed their sum rule), 2 runs (98 to 102 atoms): 2,860 to 3,734 s each on 16 vCPUs (Intel Xeon).", "r²SCAN+rVV10 force constants in VASP, 4 runs (98 to 102 atoms): 380 to 558 s each on 16 vCPUs (AMD EPYC).", "r²SCAN+rVV10 elastic constants in VASP, 6 runs (98 to 102 atoms): 565 to 769 s each on 16 vCPUs (AMD EPYC, Intel Xeon).", "HSE06 levels in VASP, 4 runs (98 to 102 atoms): 102 to 154 s each on 16 vCPUs (Intel Xeon).", "r²SCAN optical spectrum in VASP, 4 runs (98 to 102 atoms): 327 to 394 s each on 16 vCPUs (AMD EPYC, Intel Xeon)."]}